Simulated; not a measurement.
{"formula": "SrWF6", "space_group": "P-1", "property": "altermagnetism and spin splitting", "method": {"name": "r²SCAN+U (U = 3 eV on W)", "program": "dft", "known_error": "Its classing of a given order agreed with a second analysis for all 137 antiferromagnets in our tests, so it is as sure as the calculated order and structure."}, "notes": ["In the calculated order, spins are opposed in all of the W–W pairs at 4.49 Å and in none at 5.44 Å. The real crystal's pattern can be another.", "The values leave out spin–orbit coupling.", "The remaining notes are on the crystal's structure and ground state.", "The gap in r²SCAN+U may be too narrow, but a U on Mo or W can also open a gap in a crystal that is really a metal.", "The magnetic orders were compared without spin–orbit coupling, which is strong on W, and can change which is lowest.", "r²SCAN+U can choose the wrong magnetic order, or give one to a crystal that really has none."], "caution": "The crystal's structure or ground state is in some doubt; see the notes after the results.", "structure": {"cell": {"a": 4.486, "b": 5.616, "c": 5.442, "alpha": 74.09, "beta": 81.01, "gamma": 71.07}, "sites": [["Sr", "1a", 0, 0, 0], ["W", "1h", 0.5, 0.5, 0.5], ["F", "2i", 0.2078, 0.7583, 0.671], ["F", "2i", 0.182, 0.5472, 0.2699], ["F", "2i", 0.4534, 0.1815, 0.7776]], "relaxed_in": "r²SCAN+U (U = 3 eV on W)", "starting_structure": "a calculated one from the Alexandria database"}, "values": {"is_altermagnet": false, "largest_spin_moment_within_a_sphere_μB": 0.92}, "ground_state": {"method": "r²SCAN+U", "program": "dft", "energy_above_hull_meV_per_atom": 0, "magnetic_order": "antiferromagnetic"}, "notes_on_the_results": {"notes": ["It isn't an altermagnet, since a translation takes one spin's atoms to the other's, which makes the two spins' bands the same at every k-point. None of the orders that were searched is one.", "The remaining notes are on the crystal's structure and ground state.", "The crystal's relaxation moved far from the starting structure."]}}